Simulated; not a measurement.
{"formula": "BaSrHfO4", "space_group": "I4mm", "property": "orbital make-up of the electronic states", "method": {"name": "r²SCAN, with Löwdin's projections of the states", "program": "our DFT code", "known_error": "In our tests on 61 crystals, our DFT code and VASP agreed within 0.05 eV on a centre and 1 point on a share nine times in ten, but another choice of orbitals often changes a share by 10 to 60% of itself, and typically moves a centre by 0.1 eV, or by 0.3 for an early metal's d and 0.7 for a metal's p."}, "notes": ["Our DFT code projects the states on free atoms' orbitals, made orthogonal by Löwdin's method, and our own script averages over energy, so counts and shares are approximate.", "A shell's centre is the mean energy of the middle 80% of its filled states, over all its element's atoms, and its marks are the means around their 10% and 90% points. Its count includes its share of the bonds, so a formally empty shell has one too.", "What a shell has below the lowest energy that is counted, as in the 2s bands of N, O and F, is left out, so its count can be short.", "Energies are from the valence-band top, and states are counted down to −12 eV, or −17 for Ba 5p. A shell may have gaps between its marks, so its centre is a mean and needn't be a level. Weight in a distant band can pull a mark far out, and the centre too.", "The shares of the highest filled and the lowest empty state are means over any states that are degenerate with them. Those within 0.3 eV can differ, since a flatter band nearby can outweigh that state.", "The rest of the states lies in shells that aren't named, such as most elements' outer s, or in no orbital, as between the atoms. Most metals' empty p shells aren't projected on, so their neighbours' counts and shares take in part of that weight.", "The empty d shells of Ba and Sr are projected on for the shares, and not for the counts.", "The d shells of Ba and Sr are wide enough to take in part of the neighbours' states, so their weight in the filled states can be too high.", "These states are calculated without spin–orbit coupling, which would split Ba 5p and Hf 5d.", "The remaining notes are on the crystal's structure and ground state.", "The gap in r²SCAN is typically 20 to 30% too narrow, by our tests."], "values": {"filled_shells": {"Ba 5p": {"electrons_per_atom": 5.9, "centre_eV": -10.44, "lower_mark_eV": -10.7, "upper_mark_eV": -9.3}, "Hf 5d": {"electrons_per_atom": 1.8, "centre_eV": -2.74, "lower_mark_eV": -4.4, "upper_mark_eV": -1.4}, "O 2p": {"electrons_per_atom": 5.2, "centre_eV": -1.5, "lower_mark_eV": -3.3, "upper_mark_eV": -0.3}}, "shares_within_0.3_eV_of_the_valence_band_top_percent": {"O 2p": 92, "Sr 4d": 2, "Ba 5d": 2, "the rest": 4}, "shares_within_0.3_eV_of_the_conduction_band_bottom_percent": {"Hf 5d": 71, "Ba 5d": 15, "Sr 4d": 11, "O 2p": 2, "the rest": 2}, "shares_of_the_highest_filled_state_percent": {"O 2p": 92, "Ba 5d": 2, "Sr 4d": 1, "the rest": 5}, "shares_of_the_lowest_empty_state_percent": {"Hf 5d": 86, "Sr 4d": 7, "Ba 5d": 7, "the rest": 1}}, "structure": {"cell": {"a": 4.129, "c": 13.122}, "sites": [["Ba", "2a", 0, 0, 0], ["Sr", "2a", 0, 0, 0.2946], ["Hf", "2a", 0, 0, 0.6508], ["O", "2a", 0, 0, 0.4883], ["O", "2a", 0, 0, 0.8088], ["O", "4b", 0, 0.5, 0.1545]], "relaxed_in": "r²SCAN", "starting_structure": "a calculated one from the Alexandria database"}, "ground_state": {"method": "r²SCAN", "program": "our DFT code", "energy_above_hull_meV_per_atom": 43, "magnetic_order": "none"}, "notes_on_the_results": {"notes": ["The highest energy at which Ba 5p holds most of the states is −10.27 eV, and the next band begins 0.60 eV above that."]}, "run_times": {"this_property": ["Our DFT code, r²SCAN single point with density of states, 2 runs (7 atoms, 7×7×7 k-mesh, 14×14×14 k-mesh for the density of states): 15 to 16 s each on 16 vCPUs (AMD EPYC).", "Of these, the runs added for the analysis of the shells (methods run: r²SCAN) used 4.3 vCPU-minutes.", "Of these, the runs added for the analysis of the band edges (methods run: r²SCAN) used 4.0 vCPU-minutes.", "A calculation may also rest on runs that weren't added for it."]}}